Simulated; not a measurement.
{"material": "amorphous Co₆₂B₂₈Si₁₀", "nominal_atomic_percent": {"B": 28.0, "Co": 62.0, "Si": 10.0}, "how_its_cells_were_made": "The learned potential PET-OMat-S 1.0 cooled 4 melts of about 100 atoms (starting temperature 2500 to 2700 K) at 68 to 74 K/ps, with its pressure corrected to DFT's, to 45% of their starting temperature, and then to 300 K in a few ps. VASP, in r²SCAN at one k-point, with collinear spin from a ferromagnetic start, then relaxed each glass's atoms and volume at 0 K. So fast a quench leaves more disorder than a real glass has, and the composition may really crystallise or unmix.", "cell": "Number 3 of 4. One cell's values scatter about the glass's.", "atoms_in_the_cell": {"B": 28, "Co": 62, "Si": 10}, "structure": {"method": "A learned potential's quench, relaxed in r²SCAN by VASP.", "cubic_cell_side_angstrom": 9.728, "positions_angstrom": {"B": [[8.51, 9.59, 1.2], [1.85, 2.32, 2.88], [4.9, 7.84, 2.27], [7.28, 4.89, 1.27], [3.23, 3.3, 3.64], [4.34, 5.9, 5.14], [0.88, 3.97, 5.31], [5.06, 8.97, 6.14], [0.25, 8.84, 9.04], [7.67, 1.53, 6.63], [0.23, 8.63, 3.47], [2.99, 5.27, 7.45], [2.19, 6.33, 3.53], [5.26, 6.43, 9.04], [8.13, 4.19, 7.51], [8.17, 4.09, 5.48], [5.91, 9.32, 9.29], [7.42, 6.09, 4.38], [1.55, 6.41, 7.27], [6.72, 7.73, 3.48], [4.12, 3.8, 7.58], [9.41, 4.73, 2.4], [5.41, 6.44, 3.46], [7.45, 9.36, 3.68], [1.96, 8.12, 3.07], [0.01, 6.82, 6.25], [8.71, 8.14, 2.31], [5.91, 4.81, 2.75]], "Co": [[5.92, 7.31, 5.29], [7.86, 8.96, 9.05], [4.12, 4.79, 9.43], [5.03, 5.58, 7.16], [6.19, 3.42, 6.84], [7.32, 1.42, 2.74], [3.1, 6.89, 8.71], [3.86, 9.18, 7.83], [1.54, 4.41, 3.34], [3.92, 5.11, 3.26], [4.2, 0.89, 9.65], [6.84, 8.64, 1.66], [7.66, 4.04, 3.24], [7.81, 2.44, 8.4], [8.47, 7.83, 4.56], [3.83, 1.82, 7.17], [9.1, 0.34, 7.38], [9.51, 2.9, 3.83], [3.23, 9.53, 5.47], [3.55, 7.34, 6.4], [0.91, 3.32, 1.18], [3.58, 3.01, 1.65], [9.3, 6.94, 8.27], [6.85, 1.17, 0.37], [0.11, 4.91, 6.87], [5.41, 9.35, 3.77], [0.54, 6.63, 2.49], [8.36, 2.98, 1.1], [1.48, 8.44, 7.4], [9.38, 5.5, 4.51], [0.78, 8.87, 1.48], [5.92, 7.88, 7.77], [3.66, 1.39, 3.67], [5.36, 2.77, 8.95], [6.03, 3.39, 1.29], [9.12, 5.23, 0.42], [9.52, 1.08, 9.69], [3.47, 9.34, 2.13], [6.04, 4.82, 4.88], [1.59, 0.31, 3.63], [5.59, 6.13, 1.33], [9.43, 2.53, 6.31], [6.05, 0.78, 7.71], [2.07, 3.49, 7.05], [4.7, 8.11, 0.28], [2.21, 5.51, 5.47], [9.67, 1.28, 2.3], [2.89, 7.09, 1.64], [6.99, 9.62, 5.68], [8.98, 0.64, 4.61], [1.55, 4.96, 8.93], [1.75, 1.02, 8.17], [3.99, 3.72, 5.51], [7.64, 5.84, 6.44], [7.84, 6.37, 2.45], [6.75, 4.82, 8.94], [3.74, 7.55, 3.99], [5.38, 2.99, 3.56], [1.3, 7.75, 4.96], [7.3, 2.36, 4.91], [2.03, 1.2, 1.09], [1.94, 2.36, 4.97]], "Si": [[2.51, 8.94, 9.65], [5.17, 1.19, 1.96], [7.44, 6.89, 0.1], [0.22, 3.16, 8.6], [2.78, 2.84, 9.21], [2.44, 4.99, 1.27], [1.0, 6.95, 0.23], [5.2, 1.43, 5.41], [1.1, 0.46, 5.92], [8.05, 8.1, 6.87]]}}, "density": {"method": "The volume that VASP's r²SCAN gave after the learned potential's quench.", "known_error": "Against 31 measured amorphous metals it was 3% high on average, and its root-mean-square error in a change was 9%.", "g_per_cm3": 7.64}}